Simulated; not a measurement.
{"formula": "CeYbS3", "space_group": "Cmcm", "property": "magnetic moments under pressure", "method": {"name": "r²SCAN, from cells of slightly less and more volume with the shape and atoms relaxed, at 0 K", "program": "dft", "known_error": "In our tests of r²SCAN on three strongly magnetic metals, the net moment's fall with pressure was within 12% of the measured one in two of them, but three times too small in YFe₂, and in 29 crystals whose d ln m/d ln V was 1 or more, another meta-GGA found no magnetic order in half, and typically differed by a factor of two in the rest."}, "notes": ["The values leave out spin–orbit coupling.", "The remaining notes are on the crystal's structure and ground state.", "r²SCAN leaves the 4f electron of trivalent Ce at the Fermi level, which can make an insulator a metal. A partly filled 4f shell has several states in r²SCAN, and a calculation can end in one that is up to 0.1 eV per atom above the lowest. r²SCAN binds trivalent Yb too weakly, by about 0.6 eV for each Yb atom beyond its usual error, and divalent YbCl₂ by 0.4, in our tests against measurement. It also puts Yb's filled 4f levels too high, which narrows the gap of a compound of divalent Yb or closes it.", "r²SCAN can give a metal moments that are too large, or that the real one lacks, and can choose the wrong order."], "caution": "Some of these results are doubtful; see the notes after them.", "structure": {"cell": {"a": 3.898, "b": 12.758, "c": 9.374}, "sites": [["Ce", "4c", 0, 0.2516, 0.25], ["Yb", "4a", 0, 0, 0], ["S", "4c", 0, 0.9049, 0.25], ["S", "8f", 0, 0.3565, 0.566]], "relaxed_in": "r²SCAN", "starting_structure": "a calculated one from the Materials Project"}, "values": {"log_moment_slope_with_log_volume": null, "hydrostatic_bulk_modulus_GPa": null}, "ground_state": {"method": "r²SCAN", "program": "dft", "energy_above_hull_meV_per_atom": 0, "magnetic_order": "antiferromagnetic"}, "notes_on_the_results": {"notes": ["Under pressure the cell's shape doesn't follow smoothly, so the numbers that follow may be far off, and don't count as results. With 2% less and more volume (steps of 0.02 in ln V), and the shape and atoms relaxed, in the same magnetic order, the pressure changes by +1.63 and −1.52 GPa, which is a bulk modulus of 78.7 GPa. Each 1% of volume changes a by 0.39%, b by 0.42% and c by 0.19%. The integral of the spin density's size, which is 0.29 μB per atom, changes by −1.16% when squeezed and by −0.18% when stretched. Those make no single slope, as where the spin state changes. The squeezed side alone gives a d ln m/d ln V of 0.58 and the stretched side −0.09, and neither counts as a result.", "Its elastic constants didn't settle whether the structure is mechanically stable, and these results are for it with its symmetry kept.", "The remaining notes are on the crystal's structure and ground state.", "With an open 4f shell on Yb, the crystal may really have a gap: in our tests r²SCAN left none in NaYbS₂, to which HSE06 gave 2.2 eV."]}, "run_times": {"this_property": ["r²SCAN relaxation in a fixed cell, with its SCF unconverged, 9 runs (20 atoms, 210 k-points, spin-polarised): 5.6 to 9.1 min each on 16 vCPUs (AMD EPYC), summing to 63 min.", "r²SCAN relaxation in a fixed cell, 9 runs (20 atoms, 210 k-points, spin-polarised): from 17 min (1 step) to 81 min (6 steps) on 32 vCPUs (AMD EPYC), summing to 5.5 h.", "Together these used 193 vCPU-hours."]}}